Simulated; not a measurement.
{"formula": "Y2MgZn2", "space_group": "Cmmm", "property": "orbital make-up of the electronic states", "method": {"name": "r²SCAN, with Löwdin's projections of the states", "program": "our DFT code", "known_error": "In our tests on 61 crystals, our DFT code and VASP agreed within 0.05 eV on a centre and 1 point on a share nine times in ten, but another choice of orbitals often changes a share by 10 to 60% of itself, and typically moves a centre by 0.1 eV, or by 0.3 for an early metal's d and 0.7 for a metal's p."}, "notes": ["Our DFT code projects the states on free atoms' orbitals, made orthogonal by Löwdin's method, and our own script averages over energy, so counts and shares are approximate.", "A shell's centre is the mean energy of the middle 80% of its filled states, over all its element's atoms, and its marks are the means around their 10% and 90% points. Its count includes its share of the bonds, so a formally empty shell has one too.", "In our tests against measurement (in arXiv:1505.05245 and arXiv:2007.11150), r²SCAN put the d states of Zn and Cd 1.6 to 3.2 eV too high.", "Energies are from the Fermi level, and states are counted down to −17 eV. A shell may have gaps between its marks, so its centre is a mean and needn't be a level. Weight in a distant band can pull a mark far out, and the centre too.", "Densities of states are of both spins, and are converged to about 5%, except beside narrow peaks and in dips. Those at the Fermi level are averaged over about 0.1 eV, so beside a steep edge they take in its tail.", "The rest of the states lies in shells that aren't named, such as most elements' outer s, or in no orbital, as between the atoms. Most metals' empty p shells aren't projected on, so their neighbours' counts and shares take in part of that weight.", "The d shell of Y is wide enough to take in part of the neighbours' states, so its weight in the filled states and at the Fermi level can be too high."], "values": {"filled_shells": {"Y 4d": {"electrons_per_atom": 2.5, "centre_eV": -1.44, "lower_mark_eV": -4.5, "upper_mark_eV": -0.2}, "Zn 3d": {"electrons_per_atom": 9.9, "centre_eV": -7.25, "lower_mark_eV": -7.6, "upper_mark_eV": -6.9}}, "states_at_the_fermi_level_per_eV_per_atom": 0.91, "mean_states_per_eV_per_atom_in_ranges_from_the_fermi_level": {"−1.5 to 0 eV": 0.69, "−0.3 to 0 eV": 0.9, "0 to 0.3 eV": 0.9, "0 to 1.5 eV": 0.61}, "shares_at_the_fermi_level_percent": {"Y 4d": 71, "Zn 3d": 1, "the rest": 28}, "states_at_the_fermi_level_per_eV_per_atom_of_its_element": {"Y 4d": 1.61, "Zn 3d": 0.019}}, "structure": {"cell": {"a": 4.399, "b": 14.374, "c": 3.674}, "sites": [["Y", "4i", 0, 0.1301, 0], ["Mg", "2c", 0.5, 0, 0.5], ["Zn", "4j", 0, 0.2979, 0.5]], "relaxed_in": "r²SCAN", "starting_structure": "a calculated one from the Alexandria database"}, "ground_state": {"method": "r²SCAN", "program": "our DFT code", "energy_above_hull_meV_per_atom": 30, "magnetic_order": "none"}, "notes_on_the_results": {"notes": ["Within 1.5 eV of the Fermi level the density of states, per eV and atom and averaged over about 0.1 eV, is highest (1.08) at the upper end of that range. Within 1.5 eV of the Fermi level it is lowest (0.29) at +1.05 eV.", "The remaining notes are on the crystal's structure and ground state.", "Another structure of this formula, one from Alexandria in space group P4/mbm, lies 25 meV per atom below the crystal."]}, "run_times": {"this_property": ["Our DFT code, r²SCAN single point with density of states (5 atoms, 810 k-points, 4,608-point k-mesh for the density of states): 16 s on 16 vCPUs (AMD EPYC)."]}}